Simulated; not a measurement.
{"formula": "CaMgZn", "space_group": "P4/nmm", "property": "relaxed structure and formation energy", "method": {"name": "r²SCAN", "program": "dft", "known_error": "On alloys and other crystals with few anions or none in our tests, it missed measured formation enthalpies by 0.05 eV per atom and volumes by 1.5% on average. Its competing phases and elements may have used any of our builds. Put on one zero, their energies agreed within 0.13 meV per atom in nine of ten, but about one magnetic run in fifty ended in another state."}, "notes": ["A learned potential took the relaxation's first steps, and DFT finished it. No distortion of lower symmetry was looked for, except any that an order of spins or orbitals brings, so the crystal may be unstable against one.", "The hull is built from a list of measured and predicted phases of these elements, in the same method. Most of those were relaxed by a learned potential and then loosely by DFT, which in a few left the potential's cell as it was.", "The states at the Fermi level are averaged over about 0.1 eV.", "The formation energy is relative to fcc Ca, hcp Mg and hcp Zn."], "values": {"formation_energy_eV_per_atom": -0.197, "energy_above_hull_meV_per_atom": 27, "cohesive_energy_eV_per_atom": 1.95, "band_gap_eV": 0.0, "states_at_fermi_level_per_eV_per_atom": 0.56, "unenhanced_sommerfeld_coefficient_mJ_per_K2_per_mol_of_atoms": 1.32, "density_g_per_cm3": 2.9, "volume_Å3_per_atom": 24.8, "magnetic_order": "none", "dimensions_of_bonding": 3, "is_polar": false, "nearest_neighbours_Å": {"Mg–Zn": 2.85, "Ca–Zn": 3.22}, "neighbours": {"Ca": "5 Zn at 3.22 Å, 4 Mg at 3.49 Å and 4 Ca at 3.87 Å", "Mg": "4 Zn at 2.85 Å, 4 Mg at 3.10 Å and 4 Ca at 3.49 Å [cuboctahedron]", "Zn": "4 Mg at 2.85 Å and 5 Ca at 3.22 Å"}, "lowest_mixture_of_other_formulas": [{"formula": "CaMg2", "space_group": "P6_3/mmc", "share_of_atoms": 0.5, "formation_energy_eV_per_atom": -0.131, "structure_is_from": "the Materials Project"}, {"formula": "CaZn2", "space_group": "Imma", "share_of_atoms": 0.5, "formation_energy_eV_per_atom": -0.318, "structure_is_from": "the Materials Project"}], "energy_above_that_mixture_meV_per_atom": 27}, "structure": {"origin_choice": 2, "cell": {"a": 4.379, "c": 7.761}, "sites": [["Ca", "2c", 0.25, 0.25, 0.35], ["Mg", "2a", 0.75, 0.25, 0], ["Zn", "2c", 0.25, 0.25, 0.7656]], "relaxed_in": "r²SCAN", "before_relaxation": {"source": "a calculated one from the Alexandria database", "space_group": "P4/nmm", "origin_choice": 2, "cell": {"a": 4.4, "c": 7.79}, "sites": [["Ca", "2c", 0.25, 0.25, 0.3496], ["Mg", "2a", 0.75, 0.25, 0], ["Zn", "2c", 0.25, 0.25, 0.7636]]}}, "notes_on_the_results": {"notes": ["Another structure of this formula, one from Alexandria in space group Pnma, lies 10 meV per atom below the crystal. That structure has a formation energy of −0.207 eV per atom and 24.5 Å³ per atom, and is listed with 12 atoms in its primitive cell. On its own mesh of k-points, that structure's gap is zero in r²SCAN.", "No lower state came from starting with parallel spins."]}, "run_times": {"relaxation_and_ground_state": ["The learned potential PET-MAD, first guess at the structure, which DFT may not use (6 atoms): 11 s on 4 vCPUs (AMD EPYC).", "r²SCAN single point, 5 runs (6 atoms): from 8 s (216 k-points, light settings) to 19 s (216 k-points, spin-polarised, light settings) on 4 vCPUs (Intel Xeon), summing to 66 s.", "r²SCAN relaxation (6 atoms, 294 k-points, 5 steps): 14 s on 4 vCPUs (Intel Xeon).", "r²SCAN single point with band energies (6 atoms, 294 k-points, bands at 160 k-points): 20 s on 4 vCPUs (Intel Xeon).", "Together these used 7.4 vCPU-minutes."]}}